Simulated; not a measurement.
{"formula": "Pt2TaAl", "space_group": "P4/mmm", "property": "Bader charges", "method": {"name": "r²SCAN, with Bader's analysis of the density", "program": "our DFT code", "known_error": "In our tests on over 100 crystals, our DFT code's and VASP's mean charges of an element differed by 0.01 e in the median, and by about 0.3 e at most, in perchlorates, where our DFT code's match a calculation with all the electrons."}, "notes": ["A Bader charge is not an oxidation state: in a salt it's usually smaller, and in an alloy it also counts how the atoms share the space.", "Our own script averages the atoms' charges, and gives any maximum of the density on a bond between two like atoms of a non-metal or metalloid to those atoms.", "Electrons between the atoms, as in an electride, count as an atom's unless the density has a maximum there.", "The values leave out spin–orbit coupling."], "values": {"mean_charges_e": {"Pt": -1.7, "Ta": 1.21, "Al": 2.18}, "mean_basin_volumes_Å3": {"Pt": 21.2, "Ta": 13.8, "Al": 4.7}}, "structure": {"cell": {"a": 2.895, "c": 7.265}, "sites": [["Pt", "2g", 0, 0, 0.2749], ["Ta", "1c", 0.5, 0.5, 0], ["Al", "1d", 0.5, 0.5, 0.5]], "relaxed_in": "r²SCAN", "starting_structure": "a calculated one from the Alexandria database"}, "ground_state": {"method": "r²SCAN", "program": "our DFT code", "energy_above_hull_meV_per_atom": 60, "magnetic_order": "none"}, "run_times": {"this_property": ["Our DFT code, r²SCAN single point with Bader charges (4 atoms, 3,468 k-points): 20 s on 4 vCPUs (AMD EPYC)."]}}